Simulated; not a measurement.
{"formula": "La2Y2In", "space_group": "R-3m", "property": "plasma frequency and Fermi velocity", "method": {"name": "r²SCAN", "program": "The DFT code and BoltzTraP2 26.3.1", "known_error": "In our tests on 28 metals, its plasma frequencies missed the measured ones by 13% in the median and were mostly too high, most of all in the magnets Fe and FeSn, at 1.7 and 2.6 times the measured."}, "notes": ["BoltzTraP2 interpolated the bands from 165 irreducible k-points. The sums over the Fermi surface are at 300 K, without spin–orbit coupling. The plasma frequency is Drude's, unscreened. All electrons are taken to have one mean free path λ, which isn't calculated. Correlations that make electrons heavier are left out."], "structure": {"cell": {"a": 5.675, "c": 17.964}, "sites": [["La", "6c", 0, 0, 0.3951], ["Y", "6c", 0, 0, 0.1796], ["In", "3a", 0, 0, 0]], "relaxed_in": "r²SCAN", "starting_structure": "a calculated one from the Alexandria database"}, "values": {"plasma_frequency_eV": 2.78, "rms_fermi_velocity_1e5_m_per_s": 3.32, "resistivity_times_mean_free_path_1e-16_ohm_m2": 22.4, "lowest_plasma_frequency_eV": 2.07, "highest_plasma_frequency_eV": 3.07, "resistivity_times_mean_free_path_along_best_axis_1e-16_ohm_m2": 18.8, "resistivity_times_mean_free_path_along_worst_axis_1e-16_ohm_m2": 36.2}, "ground_state": {"method": "r²SCAN", "program": "dft", "energy_above_hull_meV_per_atom": 84, "magnetic_order": "none"}, "notes_on_the_results": {"notes": ["The plasma frequency is 3.07 eV in the ab plane and 2.07 along c, with a root mean square of 2.78. On their own k-mesh, these sums have 0.89 states per eV and atom at the Fermi level.", "The resistivity times λ is 18.8 × 10⁻¹⁶ Ω m² in the ab plane and 36.2 along c, with a harmonic mean of 22.4."]}, "run_times": {"this_property": ["r²SCAN single point with band energies, 2 runs (5 atoms, 320 k-points): 9 s (bands at 55 k-points) and 10 s (bands at 165 k-points) on 4 vCPUs (AMD EPYC).", "r²SCAN single point with band energies (5 atoms, 320 k-points, bands at 320 k-points): 7 s on 16 vCPUs (AMD EPYC).", "BoltzTraP2, band interpolation and Boltzmann transport, 2 runs (5 atoms, 5 bands): 3 s (55 irreducible k-points) and 3 s (165 irreducible k-points) on 4 vCPUs (AMD EPYC).", "Together these used 3.5 vCPU-minutes."]}}